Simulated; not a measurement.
{"formula": "BaZnSbF", "space_group": "P4/nmm", "property": "electron–phonon coupling and superconductivity", "method": {"name": "An attempt at harmonic phonons and their coupling to the electrons by linear response in r²SCAN, without spin–orbit coupling, and then at the isotropic Eliashberg equations, with an assumed μ* of 0.13, the conventional value (arXiv:cond-mat/9604124), which we take at the phonons' root mean square energy", "program": "dft"}, "notes": ["The DFT code relaxed the crystal again in r²SCAN, where its volume is the same. Linear response gave its harmonic phonons and their coupling to the electrons, on a mesh that stands for a supercell 13 Å wide. The electrons' smearing of 0.4 eV, with which the phonons were calculated, can hide a weak charge-density wave. For the sums over the Fermi surface, the phonons and their coupling were interpolated onto a much denser mesh."], "caution": "Some of these results are doubtful; see the notes after them.", "structure": {"origin_choice": 2, "cell": {"a": 4.445, "c": 9.798}, "sites": [["Ba", "2c", 0.25, 0.25, 0.351], ["Zn", "2a", 0.75, 0.25, 0], ["Sb", "2c", 0.25, 0.25, 0.8349], ["F", "2b", 0.75, 0.25, 0.5]], "relaxed_in": "r²SCAN", "starting_structure": "a measured one from the Crystallography Open Database"}, "values": {"electron_phonon_coupling_lambda": null, "superconducting_temperature_K": null}, "ground_state": {"method": "r²SCAN", "program": "dft", "energy_above_hull_meV_per_atom": 0, "magnetic_order": "none"}, "notes_on_the_results": {"notes": ["No value is given. It is a semimetal or a poor metal, with a plasma energy of 1.0 eV in r²SCAN, whose few carriers depend too much on the functional and the mesh.", "The run's numbers follow all the same. They may be far off.", "Coupling: λ = 1.08, with 0.12 states per eV per atom at r²SCAN's Fermi level. The density of states is averaged over much less than 0.1 eV, and a mean over that range differs from it. The phonons that couple have a logarithmic mean of 2.8 meV and a root mean square of 8.7 meV, so λ⟨ω²⟩ = 83 meV². That product goes inversely as the mass of the atoms that move, so it weighs light atoms most, and compares the strength of scattering only between crystals of like masses. The highest phonon is 33.4 meV.", "Phonons under 2.4 meV give half of λ. Phonons this soft may be real, or too soft. In our test, r²SCAN gave Cd such phonons, and over twice its measured λ. By wavevector, the 1% of the zone that couples most strongly gives half. The three lowest of the 24 branches give 68%. By the atoms that move, Ba gives 0.35, Zn gives 0.22, Sb gives 0.43 and F gives 0.08.", "Transition: the isotropic Eliashberg equations give 2.0 K with an assumed repulsion of μ* = 0.13 at the phonons' root mean square energy, 2.4 K with 0.10 and 1.6 K with 0.16. McMillan's formula gives 2.2 K, and Allen and Dynes's 2.4 K.", "The anisotropic equations, which let the gap vary over the Fermi surface as it can in a clean crystal, and follow the density of states away from the Fermi level, give 3.1 K. At a quarter of that temperature, the middle 90% of the states at the Fermi level have gaps of 0.35 to 0.81 meV, a spread of 101% of their mean. They fall into two groups, with about 90% of the states near 0.42 and the rest near 0.81 meV.", "The coupling makes the electrons 1 + λ = 2.08 times as heavy, and with that their heat capacity over the temperature is γ = 2.28 mJ/(mol K²) per formula unit. The bands alone give a plasma energy of E = 1.0 eV and a Fermi speed of v = 0.27 × 10⁶ m/s, in the mean over directions. Without defects, the London penetration depth is then ħc√(1 + λ)/E = 294 nm. Mitrović's fit gives a superconducting gap of Δ = 0.326 meV for the isotropic transition, and so a coherence length of ħv/(πΔ(1 + λ)) = 84.3 nm. The isotropic gap and coherence length may be far off in a crystal with two groups of gaps.", "With an eighth of the points on the mesh for the Fermi surface, λ comes out 1% higher, and the transition 0.2 K lower. The density of states on the mesh for the Fermi surface is 19% above the converged one, so λ is probably about as much too high. The figure that is given for the states at the Fermi level is the converged one, and not the mesh's. The phonons' own mesh wasn't refined. At q = (0, 0, 0.5), q = (0.5, 0, 0.5) and q = (0.5, 0.5, 0.5) in the reciprocal axes of the cell that is given, where a distortion would double the primitive cell, the phonons are merely interpolated, so an instability there could be missed. Correcting the interpolated phonons on a finer mesh of k-points moves λ by an estimated 55%, so it is rougher than usual.", "The Fermi level lies on a narrow peak, where the density of states is 40% above its mean over about 0.2 eV either way. The smeared phonons don't feel that peak, and scattering would wash it out, so λ may be too high.", "The remaining notes are on the crystal's structure and ground state.", "The ground state's bands, in r²SCAN, touch or overlap only slightly, and that functional can close a real gap."], "on_the_method": {"known_error": "In our tests on 39 superconductors it gave 0.3 to 5.5 times the measured transition temperature, and typically 1.3 times, on 20 its λ was typically 1.5 times the value inferred from experiment, and a few metals that hardly superconduct, or don't, got transitions of up to 12 K. Those runs had passed the checks that this one failed."}}, "run_times": {"this_property": ["r²SCAN single point, 2 runs (8 atoms): 6 s (75 k-points) and 16 s (486 k-points) on 4 vCPUs (Intel Xeon).", "r²SCAN relaxation (8 atoms, 196 k-points, 2 steps): 10 s on 4 vCPUs (Intel Xeon).", "r²SCAN DFPT electron–phonon coupling with its ground state, Boltzmann resistivity and Eliashberg equations (8 atoms, 216 k-points, 8-point q-mesh, 4,096-point fine k- and q-mesh): 44 min on 60 vCPUs (Intel Xeon).", "Together these used 44 vCPU-hours."]}}